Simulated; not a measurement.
{"formula": "BaIn2P2", "space_group": "P2/m", "property": "orbital make-up of the electronic states", "method": {"name": "r²SCAN+rVV10, with Löwdin's projections of the states", "program": "our DFT code", "known_error": "In our tests on 61 crystals, our DFT code and VASP agreed within 0.05 eV on a centre and 1 point on a share nine times in ten, but another choice of orbitals often changes a share by 10 to 60% of itself, and typically moves a centre by 0.1 eV, or by 0.3 for an early metal's d and 0.7 for a metal's p."}, "notes": ["Our DFT code projects the states on free atoms' orbitals, made orthogonal by Löwdin's method, and our own script averages over energy, so counts and shares are approximate.", "A shell's centre is the mean energy of the middle 80% of its filled states, over all its element's atoms, and its marks are the means around their 10% and 90% points. Its count includes its share of the bonds, so a formally empty shell has one too.", "Energies are from the valence-band top, and states are counted down to −17 eV. A shell may have gaps between its marks, so its centre is a mean and needn't be a level. Weight in a distant band can pull a mark far out, and the centre too.", "The shares of the highest filled and the lowest empty state are means over any states that are degenerate with them. Those within 0.3 eV can differ, since a flatter band nearby can outweigh that state.", "The rest of the states lies in shells that aren't named, such as most elements' outer s, or in no orbital, as between the atoms. At the lowest empty state it is so large that the named shells are a poor description. Most metals' empty p shells aren't projected on, so their neighbours' counts and shares take in part of that weight.", "The empty d shell of Ba is projected on for the shares, and not for the counts.", "The d shell of Ba is wide enough to take in part of the neighbours' states, so its weight in the filled states can be too high.", "These states are calculated without spin–orbit coupling, which would split Ba 5p and In 5p."], "caution": "The crystal's structure or ground state is in some doubt; see the notes after the results.", "structure": {"cell": {"a": 10.124, "b": 4.18, "c": 13.062, "beta": 96.04}, "sites": [["Ba", "1a", 0, 0, 0], ["Ba", "1g", 0.5, 0, 0.5], ["Ba", "2n", 0.182, 0.5, 0.2883], ["In", "2m", 0.119, 0, 0.5715], ["In", "2m", 0.3914, 0, 0.0594], ["In", "2n", 0.2043, 0.5, 0.8351], ["In", "2n", 0.4182, 0.5, 0.7253], ["P", "2m", 0.0608, 0, 0.7647], ["P", "2m", 0.4246, 0, 0.2612], ["P", "2n", 0.2332, 0.5, 0.0349], ["P", "2n", 0.2717, 0.5, 0.5423]], "relaxed_in": "r²SCAN+rVV10", "starting_structure": "a calculated one from the Open Quantum Materials Database"}, "values": {"filled_shells": {"Ba 5p": {"electrons_per_atom": 6.0, "centre_eV": -13.61, "lower_mark_eV": -14.0, "upper_mark_eV": -12.4}, "In 5s": {"electrons_per_atom": 1.1, "centre_eV": -5.86, "lower_mark_eV": -10.5, "upper_mark_eV": -2.5}, "In 5p": {"electrons_per_atom": 1.8, "centre_eV": null, "lower_mark_eV": null, "upper_mark_eV": -1.0}, "P 3p": {"electrons_per_atom": 4.2, "centre_eV": -2.59, "lower_mark_eV": -5.6, "upper_mark_eV": -1.1}}, "shares_within_0.3_eV_of_the_valence_band_top_percent": {"P 3p": 62, "In 5p": 22, "In 5s": 5, "Ba 5d": 5, "the rest": 6}, "shares_within_0.3_eV_of_the_conduction_band_bottom_percent": {"Ba 5d": 48, "P 3p": 14, "In 5s": 12, "In 5p": 11, "the rest": 15}, "shares_of_the_highest_filled_state_percent": {"P 3p": 64, "In 5p": 26, "In 5s": 4, "the rest": 6}, "shares_of_the_lowest_empty_state_percent": {"In 5s": 22, "In 5p": 18, "Ba 5d": 11, "P 3p": 6, "the rest": 43}}, "ground_state": {"method": "r²SCAN+rVV10", "program": "our DFT code", "energy_above_hull_meV_per_atom": 0, "magnetic_order": "none"}, "notes_on_the_results": {"notes": ["Part of In 5p lies far down, among the s bands, which pull its lower mark down to −10.6 eV, and can pull its centre too, which comes out at −3.94 eV, so neither is given as a value.", "The highest energy at which Ba 5p holds most of the states is −13.01 eV, and the next band begins 1.50 eV above that.", "The remaining notes are on the crystal's structure and ground state.", "At its size, the gap in r²SCAN+rVV10 is typically 20 to 40% too narrow, by our tests, and can be under half the real one."]}, "run_times": {"this_property": ["Our DFT code, r²SCAN+rVV10 single point with density of states, 2 runs (20 atoms, 54 k-points, 390-point k-mesh for the density of states): 64 to 91 s each on 16 vCPUs.", "Of these, the runs added for the analysis of the shells (methods run: r²SCAN+rVV10) used 24 vCPU-minutes.", "Of these, the runs added for the analysis of the band edges (methods run: r²SCAN+rVV10) used 17 vCPU-minutes.", "A calculation may also rest on runs that weren't added for it."]}}